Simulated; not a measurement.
{"property": "adsorption energy", "adsorbate": "NF3", "adsorbate_name": "nitrogen trifluoride", "adsorbate_formula": "F3N", "surface": "bare NiSi(010), in the setting Pnma, whose b is the shortest axis", "series": ["Adsorption of fluorinating gases on bare NiSi(010), in the setting Pnma, whose b is the shortest axis, changing the gas", "Adsorption of the compounds MF3 on bare NiSi(010), in the setting Pnma, whose b is the shortest axis, changing the central atom M", "Adsorption of NF3 on bare silicides and aluminides, changing the compound"], "definition": "The energy of the slab with one adsorbate, less those of the relaxed clean slab and the free adsorbate, so that a negative one means binding. It has no zero-point, thermal or spin–orbit term.", "method": "Plane-wave PAW DFT, with a dipole correction and Gaussian smearing of 0.2 eV, extrapolated to none. r²SCAN+rVV10 relaxed the slabs at a cutoff of 570 eV with a shifted 2×2 mesh, and their energies are single points with a shifted 3×3 mesh. rev-vdW-DF2 and vdW-DF2 each relaxed the lowest structure and its references again, with no search of its own (so a looser form may be lower in it) and with the slab scaled to its own lattice, at 510 eV (570 for vdW-DF2). The free adsorbate is in a box, at Γ with 0.01 eV of smearing. The DFT code's cutoffs are the middle of a smooth edge, and its single points have its search for lower electronic states. The slab's runs have no spin.", "slab": "The slab was cut from the bulk crystal, with 5 atomic layers. The lowest 2 are held at the bulk's places. Its cell has 40 Ni and 40 Si, and one adsorbate on one side, which is 0.89 per nm².", "search": "The learned potential PET-MAD with D3 and another learned potential proposed poses from 208 starts and 48 further moves. DFT took a few steps in 13 trials, and went on to relax 6. The search was for the whole molecule, and didn't look for its reactions, whose products may lie much lower. Starts were put in contact, so a barrier may lie between the gas and a structure here.", "known_errors": "This sort of face wasn't checked against measurements. On others r²SCAN+rVV10 mostly bound small adsorbates too strongly, with mean errors of 23% for atoms, radicals and CO on bare metals, 31% for other molecules there and 41% on bare conducting compounds. Against the RPA on its own structures, on Cu, Ru, Mo and TiN, r²SCAN+rVV10 bound molecules more strongly by 0.42 eV on average (44%, in 38 cases), and atoms and radicals by 0.45 eV (12%, in 17). rev-vdW-DF2 did so by 21% and 13%. In 70 random cases, two searches that were at least as thorough as this one differed by over 0.05 eV in five (by up to 1.2 eV, or about 50%), and in a sixth only one of them found a minimum with the molecule whole. So a lower structure is missed in a few per cent or more. In 25 cases, 1.3 to 2 times the area moved the energy by 0.02 eV on average (1%), and 0.19 at most. On ten metallic faces two more held layers moved CO's and O's energies by 0.06 eV on average (2%), and by 0.13 at most.", "notes": ["This five-layer slab takes a (1×2) distortion of up to 0.5 Å, which is calculated and not a measured one, and an adsorbate can change it.", "The energies here count from a higher, metastable form."], "doubts": ["Some of these results are doubtful; see the notes after them."], "adsorption_energy_eV": {"r²SCAN+rVV10": -0.45, "rev-vdW-DF2": -0.29, "vdW-DF2": null}, "why_null": {"vdW-DF2": "It didn't keep this form in that functional. It is split into F2N (bonded to the surface's Ni) and F (bonded to the surface's Si). Within the adsorbate 1 F–N bond opened."}, "agreement": "The 2 functionals agree on the sign. They span 0.16 eV, or 36% of r²SCAN+rVV10's value.", "lower_product_from_another_start": {"about": "So in r²SCAN+rVV10 the whole adsorbate is at best metastable. The barrier to this wasn't calculated and may be high, and other products may lie lower.", "binding": "It is split into N (bonded to the surface's Ni and Si) and 3 × F (bonded to the surface's Si). Within the adsorbate 3 F–N bonds opened. Within the slab 2 Ni–Si bonds opened.", "energy_from_the_same_zero_eV": {"r²SCAN+rVV10": -12.23, "rev-vdW-DF2": -11.41, "vdW-DF2": null}, "why_null": {"vdW-DF2": "In that functional the slab distorted far from the adsorbate, so its energy isn't that of binding alone."}}, "in_r²SCAN+rVV10": {"geometry": {"about": "A bond here is a distance within 0.4 Å of the sum of two covalent radii, or 0.3 Å with H.", "binding": "Its N is bonded to 1 Ni of the surface.", "bonds_to_the_surface": {"adsorbate N (which had bonds to 3 F) to surface Ni": {"ang": [2.04], "bond_index_ICOBI": [0.25]}}, "height_of_its_lowest_N_over_the_outermost_Ni_and_Si_ang": 2.21, "its_most_changed_bonds_free_and_adsorbed_ang": {"F–N": [[1.381, 1.394], [1.381, 1.386], [1.381, 1.382]]}, "angles_free_and_adsorbed_deg": {"at its bonded N": [[101.6, 101.6, 101.6], [101.4, 101.4, 101.5]]}, "largest_move_in_the_slab_but_for_H_ang": {"Ni": 0.25}, "shortest_distance_to_its_periodic_images_ang": 8.13}, "parts_of_the_energy_eV": {"straining_the_slab": 0.11, "straining_the_adsorbate": 0.0, "joining_the_two_in_those_shapes": -0.56}, "rVV10's_term_within_the_whole_eV": -0.21, "bader_charges_e": {"net_on_the_adsorbate's_atoms": -0.1, "at_its_closest_bonds_before_and_after": {"adsorbate N (which had bonds to 3 F)": [0.88, 0.75], "surface Ni": [-0.53, -0.28]}}, "dipole_of_the_free_adsorbate_debye": 0.22, "work_function_clean_and_covered_eV": [4.81, 4.6], "d_band_centre_of_the_clean_site_from_the_fermi_level_eV": {"Ni": -1.97}, "vibrations": {"about": "Harmonic and unscaled. The slab is fixed but for atoms bonded to the adsorbate (unless 6.5 or more times as heavy as their partner), so some modes are partly the slab's. The zero-point change is with all of it fixed. The adsorbed list has only modes with over 12% of their kinetic energy on the adsorbate. Modes against the surface are rough, and those under 100 cm⁻¹ aren't listed.", "free_per_cm": [1048, 856, 853, 647, 484, 484], "adsorbed_per_cm": [876, 783, 753, 637, 477, 474, 235, 216, 194, 172, 136, 114], "change_of_zero_point_energy_on_adsorption_eV": 0.01}, "other_relaxed_structures": [{"binding": "No atom of it is within bonding distance of the surface, and it has no ordinary hydrogen bond.", "energy_from_the_same_zero_eV": -0.22}], "structure": {"about": "In Å, from the slab's nearest atom, with z along the outward normal.", "cell_ang": [[10.179, 0.0, 0.0], [0.0, 11.095, 0.0], [0.0, 0.0, 24.0]], "adsorbate": ["N -0.35 0.41 1.97", "F -0.71 1.72 2.28", "F -1.34 -0.31 2.60", "F 0.72 0.20 2.82"], "nearest_atoms_of_the_slab": ["Ni 0.00 0.00 0.00", "Ni -2.52 -0.68 -0.34", "Si 1.69 1.49 -0.29", "Si -0.76 -2.22 -0.27", "Si -0.85 4.27 -0.20", "Si -3.40 1.50 -0.26", "Ni 2.58 -0.65 -0.33", "Si -1.42 0.92 -1.61", "Ni 0.10 2.62 -1.61", "Si 0.93 -0.87 -1.86"]}}, "as_the_other_functionals_relaxed_it": {"rev-vdW-DF2": {"lattice_longer_by_percent": 0.9, "binding": "Its N is bonded to 1 Ni of the surface. Within the slab 2 Ni–Si bonds formed.", "bond_from_its_N_to_Ni_ang": 1.99, "clean_slab's_largest_move_from_r²SCAN+rVV10's_scaled_one_ang": 0.5}}, "orbital_levels_from_the_vacuum_eV": {"about": "An empty level within 1.2 eV of the vacuum is left out.", "r²SCAN+rVV10": {"free_adsorbate": {"highest_filled": -9.03}}}, "notes_on_the_results": {"doubts": ["In rev-vdW-DF2 an atom of the slab far from the adsorbate moved by 0.4 Å, so that value may depend on the size of the cell, and compare two forms of the slab."]}, "runs_below": "They are those on the slab with its adsorbate, and any that ran out of memory. The references' had like inputs, and are left out with their warnings. The first steps were stopped after six on purpose, which the DFT code can call a failure.", "run_times": ["relaxations with a learned potential, and not DFT (84 atoms): 28 s on one shared H100.", "search for poses with the learned potential PET-MAD-S 1.6.0 and D3 (84 atoms): 781 s on 16 vCPUs (Intel Xeon).", "r²SCAN+rVV10 first steps from several poses in the DFT code, 4 runs (84 atoms): 292 to 1,508 s each on 8 vCPUs (AMD EPYC, Intel Xeon).", "r²SCAN+rVV10 relaxation, 3 runs (84 atoms): 149 to 707 s each on 8 vCPUs (AMD EPYC, Intel Xeon).", "r²SCAN+rVV10 forces at displaced structures, for vibrations, in the DFT code (84 atoms): 1,469 s on 8 vCPUs (AMD EPYC).", "r²SCAN+rVV10 single point, 3 runs (84 atoms): 344 to 455 s each on 8 vCPUs (AMD EPYC, Intel Xeon).", "rev-vdW-DF2 relaxation, 2 runs (84 atoms): 87 to 259 s each on 8 vCPUs (AMD EPYC, Intel Xeon).", "rev-vdW-DF2 single point, 2 runs (84 atoms): 66 to 69 s each on 8 vCPUs (AMD EPYC).", "vdW-DF2 relaxation, 2 runs (84 atoms): 476 to 639 s each on 8 vCPUs (AMD EPYC, Intel Xeon).", "vdW-DF2 single point, 2 runs (84 atoms): 73 to 266 s each on 8 vCPUs (AMD EPYC, Intel Xeon)."]}